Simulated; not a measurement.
{"formula": "MnIr2", "space_group": "Cm", "property": "electric field gradients and quadrupole couplings", "method": {"name": "r²SCAN", "program": "dft", "known_error": "In our tests on 74 crystals, none a known magnet or with a U, 83 quadrupole couplings lay typically 10% from the measured ones, but small ones can be far off, and in four salts with nearly degenerate d orbitals Fe's Mössbauer splittings were mostly 1.6 to 3 times too large."}, "notes": ["Spin–orbit coupling is left out, which can move the gradients at and beside Ir. In our tests it moved some heavy elements' by next to nothing, and Bi's in Bi₂Se₃ by over half.", "The gradients are those of the magnetic state, whose order, uneven filling of the orbitals or slight distortion can give a site a gradient or an asymmetry that the structure's symmetry forbids. An NQR line leaves out the hyperfine field of that order, which would split it.", "The remaining notes are on the crystal's structure and ground state.", "r²SCAN can give a metal moments that are too large, or that the real one lacks, and can choose the wrong order.", "r²SCAN's large moments on Mn made several metals' volumes over 5% too large in our tests."], "caution": "Some of these results are doubtful; see the notes after them.", "values": {"sites": null}, "structure": {"cell": {"a": 9.834, "b": 2.737, "c": 6.424, "beta": 103.56}, "sites": [["Mn", "2a", 0, 0, 0], ["Mn", "2a", 0.3246, 0, 0.6611], ["Ir", "2a", 0.0494, 0, 0.6126], ["Ir", "2a", 0.3836, 0, 0.2775], ["Ir", "2a", 0.6603, 0, 0.3284], ["Ir", "2a", 0.7216, 0, 0.9413]], "relaxed_in": "r²SCAN", "starting_structure": "a calculated one from the Alexandria database"}, "ground_state": {"method": "r²SCAN", "program": "dft", "energy_above_hull_meV_per_atom": 46, "magnetic_order": "antiferromagnetic"}, "notes_on_the_results": {"notes": ["The gradients are for atoms at rest. Vzz is the tensor's principal value of largest size, in 10²¹ V/m², and η its asymmetry. C_Q is the size of eQVzz/h, for ¹⁹¹Ir, which has spin 3/2 and Q = +816 mb (Stone, IAEA, INDC(NDS)-0833, 2021). A site's number counts its element's sites in the structure's order. None is given as a value, since a gradient at Ir didn't settle.", "At Ir1, Vzz = −3.56 at 33° to its shortest bond (to Mn) and η = 0.20, so ¹⁹¹Ir has C_Q = 70.2 MHz and its NQR line at 35.3 MHz. A coarser mesh of k-points changes it by 22%.", "At Ir2, Vzz = −4.53 at 43° to its shortest bond (to Ir) and η = 0.49, so ¹⁹¹Ir has C_Q = 89.4 MHz and its NQR line at 46.5 MHz. A coarser mesh of k-points changes it by 11%.", "At Ir3, Vzz = −3.89 at 32° to its shortest bond (to Ir) and η = 0.65, so ¹⁹¹Ir has C_Q = 76.7 MHz and its NQR line at 41.0 MHz.", "The gradient at Ir4 didn't settle, since its Vzz of about −2.77 changes by 0.94 on a coarser mesh of k-points.", "By Löwdin's projections, Ir1's d orbitals hold 7.97 electrons, and dxy + dx²−y² − (dxz + dyz)/2 − dz² is +0.05, with z along the axis of Vzz; Ir2's d orbitals hold 7.94 electrons, and dxy + dx²−y² − (dxz + dyz)/2 − dz² is +0.05, with z along the axis of Vzz; Ir3's d orbitals hold 7.97 electrons, and dxy + dx²−y² − (dxz + dyz)/2 − dz² is +0.19, with z along the axis of Vzz. These counts move charge from anions to cations, so they compare only between sites with like neighbours, and to about 0.03 electron. A positive imbalance makes Vzz more positive, but uneven p orbitals, which aren't counted, often outweigh it.", "Vzz at other sites: Mn1 +3.64, Mn2 −2.88.", "At another element's site that isn't called unsure, a coarser mesh of k-points may change the gradient by up to a quarter, or by 0.04 × 10²¹ V/m² where it is small.", "The remaining notes are on the crystal's structure and ground state.", "In its magnetic order, a distortion strains the crystal by up to 0.4% and shifts atoms by up to 0.03 Å, which is averaged out in the structure that is given."]}, "run_times": {"this_property": ["r²SCAN single point with electric field gradients (12 atoms, 1,232 k-points, spin-polarised, 800 eV cutoff): 20 min on 32 vCPUs (AMD EPYC).", "r²SCAN single point with electric field gradients (12 atoms, 540 k-points, spin-polarised, 800 eV cutoff): 8.0 min on 16 vCPUs (AMD EPYC).", "r²SCAN single point (12 atoms, 540 k-points, spin-polarised): 1.8 min on 16 vCPUs (AMD EPYC).", "Together these used 13 vCPU-hours."]}}